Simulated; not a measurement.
{"formula": "LiCa7Ge3H3", "space_group": "Pnma", "property": "point defect", "of": {"defect": "Li vacancy"}, "method": {"name": "HSE06 supercell at one k-point, with the atoms held where r²SCAN left them after a search in PBEsol, and corrected for its size", "program": "VASP 6.6.1, with our DFT code for the band gap and the permittivities, and pydefect 0.10.1 for the correction"}, "notes": ["Charges from +1 to −1 were calculated, in a supercell of 112 atoms whose images lie 13.1 Å apart. There, at one mean-value k-point, away from Γ, VASP relaxed eight defect structures with PBEsol, and then, with r²SCAN, the best at each charge that the defect held. A relaxation stops, often at its first step in the second functional, once it is predicted to gain under 4 meV more in the first or 8 meV in the second, and that gain is counted. One that runs out of steps may have up to 50 meV left. The size correction (after Kumagai and Oba) uses a static permittivity of 21 to 31 by axis."], "caution": "Some of these results are doubtful; see the notes after them.", "values": {"host_band_gap_eV": 1.24, "stable_charges": [0, -1], "transition_levels": [{"charges": "0/-1", "above_valence_band_eV": null, "below_conduction_band_eV": null}]}, "structure": {"cell": {"a": 9.822, "b": 13.714, "c": 8.727}, "sites": [["Li", "4c", 0.135, 0.25, 0.2443], ["Ca", "4c", 0.3838, 0.25, 0.8047], ["Ca", "8d", 0.0892, 0.1101, 0.945], ["Ca", "8d", 0.1135, 0.6105, 0.6698], ["Ca", "8d", 0.1847, 0.119, 0.5457], ["Ge", "4c", 0.3929, 0.25, 0.4235], ["Ge", "8d", 0.1317, 0.5251, 0.2875], ["H", "4c", 0.0234, 0.25, 0.4597], ["H", "4c", 0.1334, 0.25, 0.748], ["H", "4c", 0.2479, 0.25, 0.0408]], "relaxed_in": "r²SCAN", "starting_structure": "a calculated one from the Materials Project"}, "ground_state": {"method": "r²SCAN", "program": "our DFT code", "energy_above_hull_meV_per_atom": 0, "magnetic_order": "none"}, "notes_on_the_results": {"notes": ["VASP then ran HSE06 on three of the defect's structures and on the perfect cell, with the atoms held. Those are the states that were stable in r²SCAN or might become so, and the hybrid hasn't tested any other charge. The valence-band top is the perfect cell's highest level, moved by r²SCAN's step from its k-point to the true top, and the gap of 1.2 eV is HSE06's by our DFT code.", "A carrier is widely spread in the hybrid. In so small a cell its exchange with itself and the size correction then make its level too deep, so that isn't settled. In our tests such acceptors came out 0.15 to 0.35 eV deeper than measured.", "As the Fermi level rises through the gap, the defect's charge goes from 0 to −1. (0/−1) isn't settled, and came out 0.15 eV above the valence-band top and 1.09 eV below the conduction-band bottom. No positive state was found to be stable in the gap (though the crossing (+1/0) lies only 0.08 eV inside the valence band).", "Counting from the valence-band top, the study from r²SCAN's energies, in the same gap, has (0/−1) not settled.", "At a charge of −1, its 2 nearest H (at first 2.09 to 2.18 Å away) move about 0.15 Å outwards. At a charge of 0, with one unpaired electron, its 2 nearest H (at first 2.09 to 2.18 Å away) move about 0.15 Å outwards.", "At a charge of 0 a carrier has a wide orbital, which in so small a cell gains up to 0.06 eV too much by exchange with itself, so it may be bound that much less.", "Not every starting structure settled in the search for a distortion that traps a hole at a charge of −1, so a lower state at a charge of 0 may have been missed.", "The remaining notes are on the crystal's structure and ground state.", "At its size, the gap in r²SCAN is typically 20 to 40% too narrow, by our tests, and can be under half the real one."], "on_the_method": {"known_error": "This sort of defect wasn't checked systematically, but donors' levels deeper than 0.1 eV were 0.3 eV from measured ones on average, and anion vacancies' 0.5 eV."}}, "run_times": {"this_property": ["Our DFT code, r²SCAN single point (56 atoms, 8 k-points): 48 s on 4 vCPUs (Intel Xeon).", "Our DFT code, HSE06 single point with band energies (56 atoms, 4 k-points, bands at 1 k-point): 3.8 min on 32 vCPUs (Intel Xeon).", "Our DFT code, r²SCAN single point with band energies (56 atoms, 24 k-points, bands at 4 k-points): 18 s on 16 vCPUs (AMD EPYC).", "Our DFT code, r²SCAN DFPT Γ-point phonons, permittivity and Born charges with their ground state (56 atoms, 24 k-points, further k-points of its own for the field's response): 9.5 min on 16 vCPUs (AMD EPYC).", "pydefect, finite-size charge corrections, 16 runs: 2 to 4 s each on 4 vCPUs, summing to 39 s.", "Its runs, timed or not, include those on the perfect crystal, and the semilocal search for the defect's structures."]}}